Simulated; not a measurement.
{"formula": "Pb7SnTe8", "space_group": "Fm-3m", "property": "electronic permittivity and Born charges", "method": {"name": "HSE06 perturbation theory, with the ions held, on the structure from r²SCAN+rVV10", "program": "dft", "known_error": "In our tests of HSE06 on 19 crystals without moments, the electronic permittivity was typically 2% from the measured one, and at worst 35% too low."}, "notes": ["The structure's stability wasn't tested in HSE06.", "The remaining notes are on the crystal's structure and ground state.", "Without spin–orbit coupling, the gap in r²SCAN+rVV10 of a compound of Pb, Bi or Po can be far wider than the real one, as it is in PbTe and Bi₂Te₃.", "With spin–orbit coupling a gap in r²SCAN+rVV10 is usually too narrow, so it needn't be nearer the real one than the gap without."], "caution": "Some of these results are doubtful; see the notes after them.", "structure": {"cell": {"a": 12.943}, "sites": [["Pb", "4a", 0, 0, 0], ["Pb", "24d", 0, 0.25, 0.25], ["Sn", "4b", 0.5, 0.5, 0.5], ["Te", "8c", 0.25, 0.25, 0.25], ["Te", "24e", 0.2527, 0, 0]], "relaxed_in": "r²SCAN+rVV10", "starting_structure": "an ordered model of a disordered alloy, made by putting other elements into a structure from the Materials Project or the Crystallography Open Database and relaxing it with the learned potential PET-OMat"}, "values": {"electronic_permittivity": null, "refractive_index": null, "principal_refractive_indices": null, "birefringence": null, "reflectance_below_the_gap": null, "electronic_polarisability_Å3_per_formula_unit": null, "electronic_permittivity_tensor": null, "born_charges_e": null}, "ground_state": {"method": "r²SCAN+rVV10", "program": "dft", "energy_above_hull_meV_per_atom": 2, "magnetic_order": "none"}, "notes_on_the_results": {"notes": ["The numbers that follow are only as calculated, and are too unsure to count as results. The response to a field didn't converge with the k-points of our usual mesh, and no finer one was run.", "Electronic permittivity ε∞, with the ions held: 19.59. Well below the gap and above the vibrations, the mean gives a refractive index of 4.427.", "Born charges in e, as means over directions: Pb1 +6.29, Pb2 +5.77, Sn +6.33, Te1 −5.79, Te2 −5.95.", "Where the gap without exact exchange is narrow or closed, as it is here, HSE06's electronic permittivity can be far off.", "Spin–orbit coupling closes the gap in r²SCAN+rVV10, so these values, which leave it out, may be far off."]}, "run_times": {"this_property": ["HSE06 single point (16 atoms, 16 k-points): 17 s on 16 vCPUs (AMD EPYC).", "HSE06 DFPT permittivity and Born charges with their ground state (16 atoms, 16 k-points): 5.0 min on 32 vCPUs (AMD EPYC).", "Together these used 2.7 vCPU-hours."]}}